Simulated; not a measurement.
{"film": "porous organosilicate glass (SiCOH) with two methyl groups to three Si", "guest": "Cu", "charge": "+1", "method": "Plane-wave PAW DFT in our DFT code, at Γ, in fixed periodic cells with one added atom of the guest. Many starts were proposed by a learned potential, and r²SCAN found every structure here, with a cutoff of 330 eV, coarse grids and a held total spin. Energies are single points at those structures, with a free spin and the program's search for lower electronic states, in r²SCAN, r²SCAN+rVV10 and PBEsol at 570 eV, and in HSE06 and DD-PBE0 at 510 eV. (The cutoffs are smooth, and the program's warnings quote their upper ends, 10% higher.) Another method may prefer another site, spin or path than r²SCAN's. DD-PBE0 is PBE0 with 1/ε∞ of exact exchange, here 0.54. A full shell with a wide gap was tested for a magnetic state only in r²SCAN. There is no spin–orbit coupling, and no thermal or zero-point term. A cell's highest filled and lowest empty Kohn–Sham levels are given where they lie at the guest, shifted for its images, which can put them outside the gap.", "cells": "The film is modelled by 5 periodic cells, with no surface, which were chosen from 12 for a low energy and a wide gap. Each was built from chosen groups, with no dangling bond, by Wooten, Winer and Weaire's bond switching on our own rough springs, at a chosen 1.12 g/cm³ and around a pore about 1 nm wide, so its chemistry is assumed, and a deposited film has more defects. The learned potential PET-MAD-S 1.6 then relaxed each, with or without a brief anneal, and kept whichever of 50 or more local disturbances lowered it, and r²SCAN+rVV10 relaxed it to zero stress. This record uses 3 of them.", "check_against_measurements": "This film and charge haven't been checked. In the method's main check, which it missed, singly charged ions' barriers in SiO₂ and As₂Se₃ were about a quarter too low. Six looser comparisons were from 56% too low to 31% too high, and four disputed or doubtful measurements were missed by factors of 2 to 9.", "known_errors": "Cells' barriers scatter by a median 21% of their mean. A missed chain leaves a barrier too high, and a missed site too low. Searched twice as hard from another seed, 11 barriers under 2.8 eV moved by a mean of 7% (37% at worst). Higher ones are usually too high: 11 moved by a mean of 12% (39% at worst), mostly downwards. The RPA, at r²SCAN's structures, differed from 113 full shells' barriers by a mean of 4%, and VASP's r²SCAN from 14 barriers by 1%. In cells four times as large, 9 barriers at charge +1 moved by a mean of 1.4%, and 3 other saddles weren't found again. Real films have rarer and deeper traps, and other defects, than a few small cells do.", "film_alone": {"atoms_in_a_cell": {"Si": 27, "C": 18, "O": 45, "H": 54}, "density_g_per_cm3": 1.29, "r²SCAN_permittivity_at_Γ_as_a_median_of_three_cells": {"static": 2.59, "optical": 1.85}, "gap_at_Γ_eV": {"r²SCAN": 6.39, "r²SCAN+rVV10": 6.26, "PBEsol": 5.65, "HSE06": 7.02, "DD-PBE0": 10.24}}, "definitions": "A cell's barrier is the highest top on the lowest chain of hops found that takes the guest from its lowest site to a site at least 10 Å away, and counts from the lowest site. The search, in r²SCAN, pulled the guest from the low sites in many directions, ran elastic bands between some of them, converged the saddles that mattered, and relaxed to both sides of each. The other methods were run only at the first site and r²SCAN's one or two highest tops, so they can miss their own highest. It's that atom's own barrier, with no field and no other defect. The charge is the whole cell's, and the barrier has no correction for its images. The film's strain energy is that of its atoms as they stand, with the guest taken away, over the untouched film. Its lasting change compares the last site with the first, each emptied and relaxed. Two of the film's atoms count as bonded up to 0.33 Å over their covalent radii's sum, unless both are Si, Ge, B or P and they share two or more N, O or C neighbours. A bond is listed as broken or made only if their distance also changes by over 0.5 Å, and a metal's contacts with metals, Si or Ge aren't listed.", "this_charge's_mean_energy_over_the_stablest_at_mid-gap_eV": {"r²SCAN": 0.0, "HSE06": 0.0}, "mean_barrier_eV": {"r²SCAN": 0.88, "r²SCAN+rVV10": 0.9, "PBEsol": 0.81, "HSE06": 0.79, "DD-PBE0": 0.78}, "methods_spread_percent_of_r²SCAN's": 14, "methods_agree_on_the_cells'_order": false, "rates": {"about": "log₁₀ of the rate a second of such a move, from each method's mean barrier, with an assumed prefactor of 10¹³ a second, no field, and the film and the charge unchanged. An error of 0.2 eV is 1.5 powers of ten at 400 °C.", "100 °C": {"r²SCAN": 1.1, "r²SCAN+rVV10": 0.8, "PBEsol": 2.1, "HSE06": 2.3, "DD-PBE0": 2.5, "r²SCAN's_slowest_and_fastest_cells": [-0.4, 2.1]}, "400 °C": {"r²SCAN": 6.4, "r²SCAN+rVV10": 6.3, "PBEsol": 6.9, "HSE06": 7.1, "DD-PBE0": 7.2, "r²SCAN's_slowest_and_fastest_cells": [5.6, 6.9]}}, "by_cell": {"cell 1": {"search": "162 pulls and 4 bands met 96 sites and 19 converged saddles, in 7,707 force calls, of which the last 4,047 gained little or nothing.", "barrier_eV": {"r²SCAN": 0.99, "r²SCAN+rVV10": 1.02, "PBEsol": 0.99, "HSE06": 0.83, "DD-PBE0": 0.8, "RPA on r²SCAN's orbitals, at Γ only, with a screening cutoff of 400 eV": 0.95}, "r²SCAN": {"lowest_site": {"film's_bonds_changed": "none", "neighbours_Å": "O 1.88, O 1.89", "guest's_Bader_charge_e": 0.72, "cell's_moment_μB": 0, "highest_filled_level": {"over_the_film's_valence_edge_eV": 0.31, "share_on_the_guest": 0.86}, "film's_strain_energy_eV": 0.62, "atoms_within_3.6_Å_of_the_guest_xyz": "O -0.16 -1.08 1.54; O 0.27 0.98 -1.59; H 2.40 1.17 0.70; O 1.23 -2.50 -0.15; H -2.51 -0.40 -1.39; Si -0.64 0.28 -2.84; Si 0.51 -2.59 1.28; Si 1.58 2.04 -1.47; C 2.79 1.27 -0.31; Si -1.06 -0.54 2.88; H 3.10 0.28 -0.65; O -0.01 -1.18 -3.07; C -2.39 0.20 -2.29; O -0.45 0.92 3.20; O -2.57 -0.35 2.35"}, "highest_top": {"distance_from_the_lowest_site_Å": 5.3, "film's_bonds_changed_since_then": "none", "neighbours_Å": "O 2.01, O 2.04", "guest's_Bader_charge_e": 0.74, "cell's_moment_μB": 0, "highest_filled_level": {"over_the_film's_valence_edge_eV": 0.72, "share_on_the_guest": 0.89}, "lowest_empty_level": {"over_the_film's_valence_edge_eV": 3.47, "share_on_the_guest": 0.51}, "film's_strain_energy_eV": 0.66, "atoms_within_3.6_Å_of_the_guest_xyz": "O 1.38 0.94 1.12; O -0.10 -1.87 0.81; H -0.04 0.60 -2.17; O 2.37 -1.24 0.14; Si 1.36 -2.50 0.34; Si 2.83 0.15 0.87; C 0.48 -0.02 -2.94; H 1.51 -0.17 -2.62; H -1.41 1.76 2.15; H -0.01 -0.99 -2.99; Si 0.94 2.40 1.83; O -2.20 -1.10 2.05; Si -1.05 -2.24 2.15; O 0.74 3.36 0.55; C -0.60 2.14 2.77; O 1.18 -3.22 -1.09"}, "hops": [{"top_eV": 0.58, "top_is": "the highest point of a pull or a band, as no saddle converged", "neighbours_at_the_top_Å": "H 1.63, O 2.12, O 2.17", "next_site_eV": 0.2, "neighbours_there_Å": "O 1.97, H 1.99, O 2.01", "guest_moves_Å": 3.7, "film's_largest_move_Å": 1.0, "lesser_sites_passed": 4}, {"top_eV": 0.39, "neighbours_at_the_top_Å": "H 1.74, O 1.93, H 2.02", "next_site_eV": 0.04, "neighbours_there_Å": "O 1.90, O 1.91, O 2.42", "guest_moves_Å": 2.5, "film's_largest_move_Å": 1.1}, {"top_eV": 0.46, "neighbours_at_the_top_Å": "O 1.93, O 2.15, O 2.20", "next_site_eV": 0.25, "neighbours_there_Å": "O 1.90, O 1.91", "guest_moves_Å": 1.7, "film's_largest_move_Å": 1.3}, {"top_eV": 0.99, "neighbours_at_the_top_Å": "O 2.01, O 2.04", "next_site_eV": 0.56, "neighbours_there_Å": "H 1.84, H 1.85, O 1.99, O 2.15", "guest_moves_Å": 4.0, "film's_largest_move_Å": 2.1}, {"top_eV": 0.83, "neighbours_at_the_top_Å": "H 1.84, H 1.88, O 2.01, O 2.38", "next_site_eV": 0.33, "neighbours_there_Å": "H 1.77, H 1.88, O 1.94, O 2.40", "guest_moves_Å": 4.0, "film's_largest_move_Å": 1.6, "lesser_sites_passed": 2}, {"top_eV": 0.51, "neighbours_at_the_top_Å": "H 1.90, O 1.98, O 2.15, O 2.52", "next_site_eV": 0.45, "neighbours_there_Å": "O 1.94, O 1.97", "guest_moves_Å": 1.4, "film's_largest_move_Å": 0.4}], "film's_bonds_changed_at_the_end": "none", "lasting_change_in_the_film_eV": 0.0}}, "cell 2": {"search": "169 pulls and 2 bands met 83 sites and 15 converged saddles, in 6,751 force calls, of which the last 4,067 gained little or nothing.", "barrier_eV": {"r²SCAN": 0.84, "r²SCAN+rVV10": 0.86, "PBEsol": 0.78, "HSE06": 0.74, "DD-PBE0": 0.72}, "r²SCAN": {"lowest_site": {"film's_bonds_changed": "none", "neighbours_Å": "O 1.86, O 1.87", "guest's_Bader_charge_e": 0.71, "cell's_moment_μB": 0, "highest_filled_level": {"over_the_film's_valence_edge_eV": 0.41, "share_on_the_guest": 0.84}, "film's_strain_energy_eV": 0.63, "atoms_within_3.6_Å_of_the_guest_xyz": "O 0.90 0.56 -1.53; O -0.89 -0.57 1.54; O -1.14 2.03 1.52; O -0.32 -2.80 0.34; O 1.40 -1.98 -1.47; Si -1.45 -2.14 1.30; Si -1.20 0.76 2.53; Si 2.02 -0.60 -2.02; Si 0.36 2.03 -2.10; O -0.18 2.83 -0.82; O -1.66 -0.72 -2.75; Si -0.27 3.19 0.77; Si 0.29 -3.11 -1.12; O -2.82 -2.03 0.48; O 1.22 3.08 1.41"}, "highest_top": {"distance_from_the_lowest_site_Å": 10.4, "film's_bonds_changed_since_then": "none", "neighbours_Å": "H 1.70, O 2.07, H 2.14, O 2.29", "guest's_Bader_charge_e": 0.73, "cell's_moment_μB": 0, "highest_filled_level": {"over_the_film's_valence_edge_eV": 0.04, "share_on_the_guest": 0.81}, "lowest_empty_level": {"over_the_film's_valence_edge_eV": 4.24, "share_on_the_guest": 0.33}, "film's_strain_energy_eV": 0.76, "atoms_within_3.6_Å_of_the_guest_xyz": "H -0.52 -1.57 0.42; O 1.08 1.63 -0.66; C 0.20 -2.10 -0.30; H 1.23 -1.72 -0.30; O -1.15 1.94 0.41; O -0.74 -0.65 -2.43; Si -0.31 2.50 -0.89; H 2.21 -0.14 1.66; Si -0.53 -2.21 -2.02; H 0.25 -3.06 0.22; Si 2.54 1.80 0.15; C 2.38 0.93 1.77; O -0.97 1.95 -2.25; H 1.58 1.36 2.37; Si -0.80 0.72 -3.32"}, "hops": [{"top_eV": 0.69, "neighbours_at_the_top_Å": "H 1.98, O 2.03, O 2.07, O 2.21", "next_site_eV": 0.12, "neighbours_there_Å": "O 1.89, O 1.89", "guest_moves_Å": 4.8, "film's_largest_move_Å": 0.4, "lesser_sites_passed": 5}, {"top_eV": 0.46, "neighbours_at_the_top_Å": "O 1.97, O 2.16, O 2.25", "next_site_eV": 0.33, "neighbours_there_Å": "O 1.95, O 1.96", "guest_moves_Å": 1.7, "film's_largest_move_Å": 0.7}, {"top_eV": 0.45, "neighbours_at_the_top_Å": "H 1.73, O 1.96, O 2.44", "next_site_eV": 0.32, "neighbours_there_Å": "H 1.83, H 1.90, O 2.07, O 2.14", "guest_moves_Å": 1.7, "film's_largest_move_Å": 0.9}, {"top_eV": 0.46, "top_is": "the highest point of a pull or a band, as no saddle converged", "neighbours_at_the_top_Å": "O 2.00, O 2.06, O 2.49", "next_site_eV": 0.18, "neighbours_there_Å": "O 1.94, O 1.95", "guest_moves_Å": 2.5, "film's_largest_move_Å": 1.1, "lesser_sites_passed": 1}, {"top_eV": 0.69, "top_is": "the highest point of a pull or a band, as no saddle converged", "neighbours_at_the_top_Å": "H 1.69, O 1.92", "next_site_eV": 0.56, "neighbours_there_Å": "H 1.71, O 1.93, O 2.19", "guest_moves_Å": 3.0, "film's_largest_move_Å": 0.8, "lesser_sites_passed": 2}, {"top_eV": 0.84, "neighbours_at_the_top_Å": "H 1.70, O 2.07, H 2.14, O 2.29", "next_site_eV": 0.74, "neighbours_there_Å": "H 1.71, O 1.91, H 1.92", "guest_moves_Å": 1.5, "film's_largest_move_Å": 1.2}], "film's_bonds_changed_at_the_end": "none", "lasting_change_in_the_film_eV": -0.06}}, "cell 3": {"search": "231 pulls and 10 bands met 111 sites and 27 converged saddles, in 11,832 force calls, of which the last 4,229 gained little or nothing.", "barrier_eV": {"r²SCAN": 0.81, "r²SCAN+rVV10": 0.81, "PBEsol": 0.65, "HSE06": 0.79, "DD-PBE0": 0.81}, "r²SCAN": {"lowest_site": {"film's_bonds_changed": "none", "neighbours_Å": "O 1.87, O 1.87", "guest's_Bader_charge_e": 0.71, "cell's_moment_μB": 0, "highest_filled_level": {"over_the_film's_valence_edge_eV": 0.15, "share_on_the_guest": 0.85}, "film's_strain_energy_eV": 0.68, "atoms_within_3.6_Å_of_the_guest_xyz": "O 1.62 -0.85 -0.36; O -1.66 0.62 0.59; O -1.89 -1.96 0.72; Si -2.75 -0.66 0.33; Si 1.84 -2.08 0.78; Si 2.46 -0.01 -1.57; Si -1.55 1.68 1.88; O 1.31 0.39 -2.63; H 1.10 -0.72 2.68; O 0.52 -3.01 0.68; O -0.45 2.77 1.48; H 2.41 2.14 -0.40; O -1.14 -0.48 -3.02; O -3.05 -0.61 -1.24; O -1.03 0.80 3.12; C 2.01 -1.26 2.41; H -1.93 2.29 -1.78"}, "highest_top": {"distance_from_the_lowest_site_Å": 9.4, "film's_bonds_changed_since_then": "none", "neighbours_Å": "H 1.70, H 1.86, O 2.06, O 2.25", "guest's_Bader_charge_e": 0.71, "cell's_moment_μB": 0, "highest_filled_level": {"over_the_film's_valence_edge_eV": -0.21, "share_on_the_guest": 0.81}, "lowest_empty_level": {"over_the_film's_valence_edge_eV": 4.42, "share_on_the_guest": 0.25}, "film's_strain_energy_eV": 0.82, "atoms_within_3.6_Å_of_the_guest_xyz": "H 1.60 0.28 0.52; H -0.72 -1.38 1.01; O -0.92 -0.33 -1.81; C 1.56 1.39 0.22; O -1.22 1.74 0.73; C -1.55 -1.84 0.41; H 1.92 1.47 -0.81; Si -2.28 -0.87 -1.00; Si 0.16 2.60 0.59; H -1.15 -2.80 0.05; H 2.37 1.71 0.88; O -3.09 0.42 -0.46; H -2.31 -2.03 1.17; Si -0.21 -0.28 -3.31; H 1.14 -0.81 3.04; Si -2.87 1.70 0.53; O 1.17 0.52 -3.13"}, "hops": [{"top_eV": 0.6, "neighbours_at_the_top_Å": "O 1.98, O 2.03, H 2.03, O 2.56", "next_site_eV": 0.35, "neighbours_there_Å": "H 1.78, H 1.84, O 1.90", "guest_moves_Å": 7.0, "film's_largest_move_Å": 2.3, "lesser_sites_passed": 7}, {"top_eV": 0.55, "top_is": "the highest point of a pull or a band, as no saddle converged", "neighbours_at_the_top_Å": "H 1.72, O 1.95, H 1.99, O 2.52", "next_site_eV": 0.06, "neighbours_there_Å": "O 1.89, O 1.90", "guest_moves_Å": 2.4, "film's_largest_move_Å": 0.8}, {"top_eV": 0.58, "top_is": "the highest point of a pull or a band, as no saddle converged", "neighbours_at_the_top_Å": "O 1.87, O 1.99", "next_site_eV": 0.25, "neighbours_there_Å": "H 1.75, O 1.98, H 2.01, O 2.14", "guest_moves_Å": 2.0, "film's_largest_move_Å": 1.6}, {"top_eV": 0.62, "top_is": "the highest point of a pull or a band, as no saddle converged", "neighbours_at_the_top_Å": "H 1.69, H 1.84, O 1.91", "next_site_eV": 0.19, "neighbours_there_Å": "O 1.90, O 1.93, O 2.54", "guest_moves_Å": 3.6, "film's_largest_move_Å": 1.8}, {"top_eV": 0.49, "neighbours_at_the_top_Å": "O 1.98, O 1.99, H 2.20", "next_site_eV": 0.19, "neighbours_there_Å": "O 1.88, O 1.92, O 2.43", "guest_moves_Å": 1.2, "film's_largest_move_Å": 1.5}, {"top_eV": 0.81, "neighbours_at_the_top_Å": "H 1.70, H 1.86, O 2.06, O 2.25", "next_site_eV": 0.35, "neighbours_there_Å": "H 1.86, O 1.91", "guest_moves_Å": 4.9, "film's_largest_move_Å": 2.1, "lesser_sites_passed": 3}], "film's_bonds_changed_at_the_end": "none", "lasting_change_in_the_film_eV": 0.0}}}, "run_times": ["further relaxations at one charge, in r²SCAN at the searches' cutoff, in our DFT code, 3 runs (145 atoms): 56 to 70 s each on one H200.", "a stretch of the search for hops, in r²SCAN at the searches' cutoff, in our DFT code, 3 runs (145 atoms): 832 to 1,408 s each on one H200.", "single points in r²SCAN, with the search for lower states, in our DFT code, 10 runs (144 to 145 atoms): 114 to 1,101 s each on 8 vCPUs (AMD EPYC, Intel Xeon).", "single points in r²SCAN, then r²SCAN+rVV10, then PBEsol, with the search for lower states, in our DFT code, 9 runs (145 atoms): 140 to 273 s each on 8 vCPUs (AMD EPYC, Intel Xeon).", "single points in HSE06, then DD-PBE0, with the search for lower states, in our DFT code, 9 runs (145 atoms): 19 to 30 s each on one H200.", "relaxations of the film with the guest taken out, in r²SCAN at the searches' cutoff, in our DFT code, 3 runs (144 atoms): 304 to 453 s each on 4 vCPUs (Intel Xeon).", "single point with r²SCAN, then the RPA, in our DFT code, 3 runs (145 atoms): 85 to 93 s each on one H200.", "bands that could complete a lower chain, in r²SCAN at the searches' cutoff, in our DFT code (145 atoms): 26 s on one H100."]}